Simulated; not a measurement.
{"formula": "Sc7BCl12", "space_group": "R3", "property": "altermagnetism and spin splitting", "method": {"name": "r²SCAN", "program": "dft", "known_error": "Its classing of a given order agreed with a second analysis for all 137 antiferromagnets in our tests, so it is as sure as the calculated order and structure."}, "notes": ["The remaining notes are on the crystal's structure and ground state.", "r²SCAN can choose the wrong magnetic order, or give one to a crystal that really has none."], "caution": "The crystal's structure or ground state is in some doubt; see the notes after the results.", "structure": {"cell": {"a": 13.091, "c": 8.915}, "sites": [["Sc", "3a", 0, 0, 0], ["Sc", "9b", 0.0445, 0.164, 0.3705], ["Sc", "9b", 0.1608, 0.1173, 0.6695], ["B", "3a", 0, 0, 0.5155], ["Cl", "9b", 0.0243, 0.5869, 0.1785], ["Cl", "9b", 0.0512, 0.1839, 0.8521], ["Cl", "9b", 0.1063, 0.3575, 0.1896], ["Cl", "9b", 0.1734, 0.1251, 0.1809]], "relaxed_in": "r²SCAN", "starting_structure": "a measured one from the Crystallography Open Database"}, "values": {"is_altermagnet": false, "largest_spin_moment_within_a_sphere_μB": 0.32}, "ground_state": {"method": "r²SCAN", "program": "dft", "energy_above_hull_meV_per_atom": 0, "magnetic_order": "antiferromagnetic"}, "notes_on_the_results": {"notes": ["In the calculated order, spins are parallel out to 3.33 Å, and opposed in all of the Sc1–Sc3 pairs at 3.50 Å and in none of the Sc1–Sc2 pairs at 3.82 Å. An element's sites are numbered as they come in the structure. The real crystal's pattern can be another.", "It isn't an altermagnet, since a translation takes one spin's atoms to the other's, which makes the two spins' bands the same at every k-point. None of the orders that were searched is one.", "The remaining notes are on the crystal's structure and ground state.", "The crystal's relaxation began in space group R-3 with 20 atoms in the primitive cell, and didn't keep that symmetry.", "Without a U, the gap in r²SCAN of a compound with moments on an open d shell can be several times too narrow."]}}